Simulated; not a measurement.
{"formula": "Sr2RuO4", "space_group": "I4/mmm", "property": "the elastic constants, and the bulk, shear and Young's moduli", "method": {"name": "small strains, starting from the crystal as relaxed in vdW-DF-cx", "program": "VASP 6.6.1", "run_in": "vdW-DF-cx", "as_run": ["VASP strained the relaxed crystal, in vdW-DF-cx."], "in_general": "The cell is strained slightly along each independent direction, its atoms are relaxed, and the elastic constants are read from the stresses, in the ground state's own method and magnetic order. The moduli are Hill's means for a dense polycrystal at 0 K. They say how a perfect crystal gives at first, and nothing of when it yields or breaks. Our DFT code, VASP or ABINIT gives the forces and stresses, and our own scripts fit the constants to them. Outside our DFT code they also relax the atoms, and they correct VASP's stress for its cutoff.", "caveats": ["The ground state's runs didn't search the filling of the open d or f shell, so a state of lower energy, perhaps with a gap, may have been missed."]}, "notes": ["VASP strained the relaxed crystal, in vdW-DF-cx."], "values": {"bulk_modulus_in_GPa": 150, "shear_modulus_in_GPa": 68, "Young's_modulus_in_GPa": 177}, "structure": {"cell": {"a": 3.842, "c": 12.734}, "sites": [["Sr", "4e", 0, 0, 0.3529], ["Ru", "2a", 0, 0, 0], ["O", "4c", 0, 0.5, 0], ["O", "4e", 0, 0, 0.1628]], "relaxed_in": "vdW-DF-cx", "starting_structure": "a measured one from the Crystallography Open Database"}, "notes_on_the_results": {"notes": ["Elastic constants in GPa (atoms relaxed under strains of about 2%, x along a and y in the plane of a and b): C₁₁ = 257, C₁₂ = 143, C₁₃ = 75.0, C₃₃ = 253, C₄₄ = 63.8, C₆₆ = 61.1.", "A polycrystal, by Hill's mean: bulk modulus 150 GPa, shear modulus 67.8 GPa, Young's modulus 177 GPa, Poisson's ratio 0.30."]}, "run_times": {"this_calculation": ["The learned potential PET-OMat, finite-difference Hessian to precondition DFT's relaxation, 8 runs (7 atoms): 8 to 16 s each on 4 vCPUs, summing to 85 s.", "VASP, vdW-DF-cx relaxation in a fixed cell for the elastic constants, 8 runs (7 atoms, 18×18×18 k-mesh, spin-polarised): from 21 min (2 steps) to 2.5 h (3 steps) on 16 vCPUs, summing to 9.7 h.", "Together these used 156 vCPU-hours."]}}